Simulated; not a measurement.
{"formula": "Be(BH4)2", "space_group": "C2/c", "property": "spin–orbit splittings at the band edges", "method": {"name": "r²SCAN with spin–orbit coupling", "program": "dft", "known_error": "In our tests on 11 semiconductors with no atom heavier than tellurium, r²SCAN's split-off energies were typically 5% under the measured ones (in Carrier and Wei, arXiv:cond-mat/0403409), while its gaps are usually too narrow, and its spin splittings have had only one test against measurement (Sakano et al., arXiv:1205.3005)."}, "notes": ["The bands, and so the gap, were made self-consistent with spin–orbit coupling, with no atom moved.", "The crystal has an inversion, which with time reversal keeps every level twofold, so no band's spins are split.", "Coordinates of k are in the reciprocal axes of the conventional cell.", "The remaining notes are on the crystal's structure and ground state.", "The gap in r²SCAN+rVV10 is typically 20 to 30% too narrow, by our tests."], "values": {"r²SCAN_gap_without_the_coupling_eV": 6.93, "r²SCAN_gap_with_the_coupling_eV": 6.93, "valence_top_at": "near k = (0.15, 0.01, 0.13)", "conduction_bottom_at": "near k = (0.65, 0.45, −0.5)", "valence_spin_splitting_meV": 0, "valence_spin_splitting_coefficient_α_eV_Å": 0, "conduction_spin_splitting_meV": 0, "conduction_spin_splitting_coefficient_α_eV_Å": 0}, "structure": {"cell": {"a": 10.515, "b": 6.542, "c": 6.269, "beta": 126.82}, "sites": [["Be", "4e", 0, 0.0366, 0.25], ["B", "8f", 0.0895, 0.2052, 0.5749], ["H", "8f", 0.0526, 0.2076, 0.1082], ["H", "8f", 0.1182, 0.131, 0.7802], ["H", "8f", 0.1407, 0.3752, 0.6212], ["H", "8f", 0.1645, 0.0966, 0.5245]], "relaxed_in": "r²SCAN+rVV10", "starting_structure": "a calculated one from the Alexandria database"}, "ground_state": {"method": "r²SCAN+rVV10", "program": "dft", "energy_above_hull_meV_per_atom": 21, "magnetic_order": "none"}, "notes_on_the_results": {"notes": ["Without the coupling, neither edge is a threefold level that lies clear of the other bands, so no split-off energy is given.", "The remaining notes are on the crystal's structure and ground state.", "The crystal lies 21 meV per atom above another structure of this formula, in space group I4_1cd."]}, "run_times": {"this_property": ["r²SCAN single point (22 atoms, 60 k-points): 10 s on 4 vCPUs (Intel Xeon).", "r²SCAN single point (22 atoms, 6×6×6 k-mesh): 8 s on 16 vCPUs (Intel Xeon).", "r²SCAN single point with band energies, 2 runs (22 atoms, 60 k-points): 4 s (bands at 117 k-points) and 6 s (bands at 48 k-points) on 16 vCPUs (Intel Xeon).", "r²SCAN single point with band energies (22 atoms, 60 k-points, bands at 30 k-points): 12 s on 4 vCPUs (Intel Xeon).", "r²SCAN+SOC single point with band energies (22 atoms, 60 k-points, with a search for the band edges over many further k-points): 6 s on 16 vCPUs (AMD EPYC).", "Together these used 7.9 vCPU-minutes."]}}